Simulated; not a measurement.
{"formula": "BaLaON", "space_group": "Pca2_1", "property": "spin–orbit splittings at the band edges", "method": {"name": "r²SCAN with spin–orbit coupling", "program": "dft", "known_error": "In our tests on 11 semiconductors with no atom heavier than tellurium, r²SCAN's split-off energies were typically 5% under the measured ones (in Carrier and Wei, arXiv:cond-mat/0403409), while its gaps are usually too narrow, and its spin splittings have had only one test against measurement (Sakano et al., arXiv:1205.3005)."}, "notes": ["The bands, and so the gap, were made self-consistent with spin–orbit coupling, with no atom moved.", "Coordinates of k are in the reciprocal axes of the conventional cell.", "The remaining notes are on the crystal's structure and ground state.", "The gap in r²SCAN is typically 20 to 30% too narrow, by our tests."], "structure": {"cell": {"a": 7.524, "b": 8.709, "c": 5.713}, "sites": [["Ba", "4a", 0.084, 0.1315, 0], ["La", "4a", 0.0858, 0.6177, -0.0078], ["O", "4a", 0.068, 0.1403, 0.5288], ["N", "4a", 0.095, 0.6073, 0.5669]], "relaxed_in": "r²SCAN", "starting_structure": "a calculated one from the Open Quantum Materials Database"}, "values": {"r²SCAN_gap_without_the_coupling_eV": 1.4, "r²SCAN_gap_with_the_coupling_eV": 1.37, "valence_top_at": "near k = (0.06, 0.5, 0)", "conduction_bottom_at": "Γ", "valence_spin_splitting_meV": 32, "valence_spin_splitting_coefficient_α_eV_Å": 0.31, "conduction_spin_splitting_meV": 0, "conduction_spin_splitting_coefficient_α_eV_Å": "under 0.05"}, "ground_state": {"method": "r²SCAN", "program": "dft", "energy_above_hull_meV_per_atom": 52, "magnetic_order": "none"}, "notes_on_the_results": {"notes": ["Without the coupling, neither edge is a threefold level that lies clear of the other bands, so no split-off energy is given.", "Spins at the valence edge: the band's two branches lie 32 meV apart. The edge lies 0.052 Å⁻¹ from the zone-boundary point k = (0, 0.5, 0), where time reversal makes them meet, and 7.4 meV higher than the band there. Near that point they part by 2αk, with a linear coefficient α of 0.31 eV Å along [1 0 0] and next to nothing across it. The spins keep mostly to one axis, along [0 1 0]. Their component along it makes up 100% of their squared length, with each direction of k weighted by its splitting squared. Rashba's pattern makes up 49% of the spins' squared length, with the same weights.", "Spins at the conduction edge: the band's two branches lie within 1 meV of each other. Near Γ they have no splitting that is linear in k, or one with a coefficient under 0.05 eV Å. The fit gives about 0.008, which is too small to be resolved here."]}, "run_times": {"this_property": ["r²SCAN+SOC single point with band energies (16 atoms, 24 k-points, with a search for the band edges over many further k-points): 1.9 min on 16 vCPUs (AMD EPYC)."]}}